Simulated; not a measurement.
{"formula": "Sr6Ti3MoO14", "space_group": "Pmm2", "property": "relaxed structure and formation energy", "method": {"name": "r²SCAN+U (U = 1.4 eV on Ti and 2.7 eV on Mo)", "program": "dft", "known_error": "On oxides and halides with a U in our tests, it missed measured formation enthalpies by 0.03 eV per atom and volumes by 1% on average. Its competing phases and elements may have used any of our builds. Put on one zero, their energies agreed within 0.13 meV per atom in nine of ten, but about one magnetic run in fifty ended in another state."}, "notes": ["A learned potential took the relaxation's first steps, and DFT finished it. No distortion of lower symmetry was looked for, except any that an order of spins or orbitals brings, so the crystal may be unstable against one.", "The hull is built from a list of measured and predicted phases of these elements, in the same method. Most of those were relaxed by a learned potential and then loosely by DFT, which in a few left the potential's cell as it was.", "The energies of the metals with a U, and of O₂, F₂ and Cl₂, each have a shift that is fitted to measured formation enthalpies.", "The states at the Fermi level are averaged over about 0.1 eV.", "A label such as Sr1 counts that element's sites, in the structure's order.", "The formation energy is relative to fcc Sr (ferromagnetic in r²SCAN, unlike the real metal; the moments lower that metal by about 8 meV per Sr atom), Ti's fitted energy, Mo's fitted energy and O₂'s fitted energy.", "Our list of phases has no other structure of this formula, so none was compared.", "r²SCAN+U can choose the wrong magnetic order, or give one to a crystal that really has none.", "With a U, an order of the d orbitals can distort a crystal far more than it really does."], "caution": "Some of these results are doubtful; see the notes after them.", "values": {"formation_energy_eV_per_atom": -3.231, "energy_above_hull_meV_per_atom": 7, "band_gap_eV": 0.0, "states_at_fermi_level_per_eV_per_atom": 0.03, "unenhanced_sommerfeld_coefficient_mJ_per_K2_per_mol_of_atoms": 0.07, "density_g_per_cm3": 5.21, "volume_Å3_per_atom": 13.13, "magnetic_order": "antiferromagnetic", "kind_of_order_is_decided_in_this_method": false, "net_moment_μB_per_formula_unit": 0.0, "dimensions_of_bonding": 3, "is_polar": true, "nearest_neighbours_Å": {"Mo–O": 1.95, "Ti–O": 1.95, "Sr–O": 2.44}, "neighbours": {"Sr1, Sr4 and Sr6": "9 O at 2.44 to 2.78 Å", "Sr2 and Sr5": "12 O at 2.74 to 2.87 Å [SrO₁₂ cuboctahedron]", "Sr3": "9 O at 2.46 to 2.78 Å", "Ti1, Ti2 and Ti3": "6 O at 1.95 to 1.98 Å [TiO₆ octahedron]", "Mo": "6 O (2 at 1.95, 2 at 1.97 and 2 at 2.08 Å) [MoO₆ octahedron]", "O1 and O3": "1 Ti at 1.95 Å and 5 Sr (1 at 2.46 to 2.47 and 4 at 2.78 Å)", "O2, O4, O6, O7, O8, O10 and O11": "2 Ti at 1.95 to 1.98 Å (178 to 180° apart) and 4 Sr at 2.65 to 2.78 Å", "O5 and O9": "2 Mo at 1.95 to 1.97 Å (179° apart) and 4 Sr at 2.72 to 2.87 Å", "O12": "1 Ti at 1.97 Å, 1 Mo at 2.08 Å (Ti–O–Mo 180°) and 4 Sr at 2.77 Å", "O13": "1 Mo at 2.08 Å and 5 Sr (1 at 2.44 and 4 at 2.78 Å)", "O14": "1 Ti at 1.95 Å and 5 Sr (1 at 2.48 and 4 at 2.78 Å)"}, "shortest_distances_of_other_pairs_Å": {"Sr–Ti": 3.28, "Sr–Mo": 3.35, "Sr–Sr": 3.72, "Ti–Ti": 3.9, "Mo–Mo": 3.9}, "lowest_mixture_of_other_formulas": [{"formula": "Sr3Ti2O7", "space_group": "I4/mmm", "share_of_atoms": 0.667, "formation_energy_eV_per_atom": -3.411, "structure_is_from": "the Materials Project"}, {"formula": "Sr4Mo3O10", "space_group": "Pbca", "share_of_atoms": 0.236, "formation_energy_eV_per_atom": -2.695, "structure_is_by_analogy": true}, {"formula": "Sr2TiO4", "space_group": "I4/mmm", "share_of_atoms": 0.097, "formation_energy_eV_per_atom": -3.37, "structure_is_from": "the Materials Project"}], "energy_above_that_mixture_meV_per_atom": 7}, "structure": {"cell": {"a": 3.903, "b": 3.94, "c": 20.499}, "sites": [["Sr", "1a", 0, 0, 0], ["Sr", "1a", 0, 0, 0.1816], ["Sr", "1a", 0, 0, 0.3758], ["Sr", "1d", 0.5, 0.5, 0.5049], ["Sr", "1d", 0.5, 0.5, 0.6875], ["Sr", "1d", 0.5, 0.5, 0.8701], ["Ti", "1a", 0, 0, 0.5909], ["Ti", "1a", 0, 0, 0.7842], ["Ti", "1d", 0.5, 0.5, 0.0865], ["Mo", "1d", 0.5, 0.5, 0.284], ["O", "1a", 0, 0, 0.4958], ["O", "1a", 0, 0, 0.6877], ["O", "1a", 0, 0, 0.8795], ["O", "1b", 0, 0.5, 0.0881], ["O", "1b", 0, 0.5, 0.2834], ["O", "1b", 0, 0.5, 0.5924], ["O", "1b", 0, 0.5, 0.7829], ["O", "1c", 0.5, 0, 0.0876], ["O", "1c", 0.5, 0, 0.2834], ["O", "1c", 0.5, 0, 0.5924], ["O", "1c", 0.5, 0, 0.783], ["O", "1d", 0.5, 0.5, 0.1825], ["O", "1d", 0.5, 0.5, 0.3857], ["O", "1d", 0.5, 0.5, 0.9912]], "relaxed_in": "r²SCAN+U (U = 1.4 eV on Ti and 2.7 eV on Mo)", "before_relaxation": {"source": "a guess, made by putting other elements into another crystal's structure, and relaxing or resizing it with learned potentials", "space_group": "P4mm", "cell": {"a": 3.912, "c": 20.454}, "sites": [["Sr", "1a", 0, 0, 0], ["Sr", "1a", 0, 0, 0.1813], ["Sr", "1a", 0, 0, 0.3747], ["Sr", "1b", 0.5, 0.5, 0.5048], ["Sr", "1b", 0.5, 0.5, 0.687], ["Sr", "1b", 0.5, 0.5, 0.8689], ["Ti", "1a", 0, 0, 0.59], ["Ti", "1a", 0, 0, 0.7835], ["Ti", "1b", 0.5, 0.5, 0.0869], ["Mo", "1b", 0.5, 0.5, 0.2834], ["O", "1a", 0, 0, 0.4939], ["O", "1a", 0, 0, 0.6867], ["O", "1a", 0, 0, 0.8794], ["O", "1b", 0.5, 0.5, 0.1847], ["O", "1b", 0.5, 0.5, 0.3836], ["O", "1b", 0.5, 0.5, 0.9922], ["O", "2c", 0.5, 0, 0.0896], ["O", "2c", 0.5, 0, 0.2833], ["O", "2c", 0.5, 0, 0.5909], ["O", "2c", 0.5, 0, 0.7825]]}}, "notes_on_the_results": {"notes": ["The crystal's structure is within 0.1 Å of space group P4mm.", "The crystal's relaxation began in space group P4mm with 24 atoms in the primitive cell, and didn't keep that symmetry.", "Through its 9 to 12 O, each Sr shares faces with 5 to 6 Sr, 0 to 8 Ti and 0 to 4 Mo, edges with 0 to 4 Sr, and corners with 8 to 12 Sr, 0 to 1 Ti and 0 to 1 Mo. Through their 6 O, Ti1 and Ti2 each share faces with 8 Sr, and corners with 1 Sr and 5 Ti (Ti–O–Ti 178 to 180°). Through its 6 O, Ti3 shares faces with 8 Sr, and corners with 1 Sr, 4 Ti (Ti–O–Ti 178 to 179°) and 1 Mo. Through its 6 O, Mo shares faces with 8 Sr, and corners with 1 Sr, 1 Ti and 4 Mo (Mo–O–Mo 179°).", "The magnetic order is undecided, since the states that were compared may fill their orbitals differently.", "Occupations of the d shells' natural orbitals, out of 1 for each spin, with U = 2.7 eV on Mo and 1.4 eV on Ti: Ti1, 0.30, 0.29, 0.18 × 2, 0.17 in both spins; Ti2, 0.30, 0.29, 0.18 × 2, 0.17 in both spins; Ti3, majority 0.30, 0.28, 0.20 × 2, 0.17 and minority 0.30, 0.28, 0.19, 0.18, 0.17; Mo, majority 0.96, 0.72, 0.63, 0.35, 0.34 and minority 0.32 × 2, 0.24, 0.22, 0.19.", "The electrons with a U may settle in several states, and this is the lowest that a search found in this cell. The orbitals with a U have less symmetry than the starting structure, and the atoms were free to follow.", "Its Fermi level lies about 1.2 eV above a gap of about 0.8 eV, with 4 electrons between them for every 48 atoms.", "The crystal comes out as a metal with its U, which suits insulators: a U favours moments, and an order of charges or orbitals that would open a gap can be missed."]}, "run_times": {"relaxation_and_ground_state": ["The learned potential PET-MAD, first guess at the structure, which DFT may not use (24 atoms): 16 s on 4 vCPUs (AMD EPYC).", "r²SCAN+U single point, 5 runs (24 atoms): from 32 s (98 k-points, light settings) to 56 s (32 k-points, spin-polarised) on 4 vCPUs (AMD EPYC), summing to 3.4 min.", "r²SCAN+U single point, 18 runs (spin-polarised): from 19 s (24 atoms, 98 k-points, light settings) to 2.4 min (48 atoms, 160 k-points) on 16 vCPUs (AMD EPYC), summing to 13 min.", "r²SCAN+U search for the lowest filling of the orbitals (24 atoms, 16 k-points, spin-polarised, light settings): 5.6 min on 4 vCPUs (AMD EPYC).", "r²SCAN+U search for the lowest filling of the orbitals (48 atoms, 12 k-points, spin-polarised, light settings): 52 s on 16 vCPUs (AMD EPYC).", "r²SCAN+U relaxation, 2 runs (spin-polarised): 56 s (24 atoms, 128 k-points, 8 steps) and 2.5 min (48 atoms, 60 k-points, 5 steps) on 16 vCPUs (AMD EPYC).", "r²SCAN+U single point with band energies (48 atoms, 160 k-points, bands at 96 k-points, spin-polarised): 4.9 min on 16 vCPUs (AMD EPYC).", "Together these used 6.5 vCPU-hours."]}}